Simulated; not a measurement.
{"formula": "K2Mg(CO3)2", "space_group": "R-3m", "property": "relaxed structure and ground state", "method": {"name": "PBE+D3", "program": "dft", "in_general": "The crystal is relaxed with density functional theory in a plane-wave PAW code, using PBE+D3, with spin. That is PBE, a GGA functional, with the D3(BJ) correction for dispersion forces. DFT starts from a learned potential's guess (PET-MAD or PET-OMat) where that lies near the starting structure, and from the starting structure too where the guess goes far. A few collinear magnetic orders are tried wherever a moment survives, and the relaxation keeps the starting symmetry unless such an order lowers it. All this is at 0 K, for perfectly ordered crystals, without zero-point energy, spin–orbit coupling or a Hubbard U."}, "structure": {"cell": {"a": 5.176, "c": 17.307}, "sites": [["K", "6c", 0, 0, 0.2107], ["Mg", "3a", 0, 0, 0], ["C", "6c", 0, 0, 0.4039], ["O", "18h", 0.1445, 0.8555, 0.5947]], "relaxed_in": "PBE+D3", "starting_structure": "a calculated one from the Materials Project", "before_relaxation": {"space_group": "R-3m", "cell": {"a": 5.16, "c": 17.102}, "sites": [["K", "6c", 0, 0, 0.2105], ["Mg", "3a", 0, 0, 0], ["C", "6c", 0, 0, 0.4041], ["O", "18h", 0.1446, 0.8554, 0.5947]]}}, "values": {"volume_Å3_per_atom": 12.17, "density_g_per_cm3": 2.76, "formation_energy_eV_per_atom": -1.969, "band_gap_eV": 4.13, "least_direct_gap_eV": 4.13, "magnetic_order": "none"}, "notes_on_the_results": {"notes": ["Relaxed K₂Mg(CO₃)₂: space group R-3m, 11 atoms in the primitive cell, 12.17 Å³ per atom, 2.76 g/cm³", "Neighbours: K has 9 O (6 at 2.74 and 3 at 2.94 Å), 4 C (3 at 3.12 and 1 at 3.34 Å) and 3 K at 3.36 Å [3 more C at 3.85 Å]. Mg has 6 O at 2.10 Å [MgO₆ octahedron]. C has 3 O at 1.30 Å and 4 K (3 at 3.12 and 1 at 3.34 Å). O has 1 C at 1.30 Å, 1 Mg at 2.10 Å and 3 K (2 at 2.74 and 1 at 2.94 Å). The shortest K–Mg distance is 3.65 Å.", "Formation energy: −1.969 eV per atom, from bcc K (space group Im-3m), hcp Mg (space group P6_3/mmc), graphite (space group P6_3/mmc) and O₂ molecules.", "Magnetism: no moments survive from a start with parallel spins.", "Band gap (PBE+D3): 4.13 eV, direct, at Γ."]}, "run_times": {"this_calculation": ["PBE+D3 single point, 2 runs (11 atoms): 5 s (108 k-points, spin-polarised) and 5 s (320 k-points) on 4 vCPUs (AMD EPYC).", "PBE+D3 relaxation (11 atoms, 108 k-points, 7 steps): 8 s on 4 vCPUs (AMD EPYC).", "PBE+D3 single point with band energies, 2 runs (11 atoms, 108 k-points): 5 s (bands at 3 k-points) and 8 s (bands at 65 k-points) on 4 vCPUs (AMD EPYC).", "s-dftd3, D3 dispersion energies at several volumes (11 atoms): 2 s on 4 vCPUs (AMD EPYC).", "Together these used 2.2 vCPU-minutes."]}}